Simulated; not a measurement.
{"formula": "LiEuH3", "space_group": "Pm-3m", "property": "magnetic ground state among collinear orders", "method": {"name": "r²SCAN", "program": "dft", "known_error": "On compounds whose moments are Eu's in our tests, it told rightly whether a magnet has a net moment or is an antiferromagnet in 40 of 65, gave a net moment to 25 of the 51 antiferromagnets, and gave moments to all 6 that have no magnetic order. Its competing phases and elements may have used one too. Put on one zero, their energies agreed within 0.13 meV per atom in nine of ten, but about one magnetic run in fifty ended in another state."}, "notes": ["The moments are spins alone, and a site's is that within a sphere whose radius is about 0.4 of its atom's shortest bond.", "The polarisation is averaged over about 0.1 eV.", "r²SCAN can make the volume of a compound of divalent Eu 5% too small.", "r²SCAN can choose the wrong magnetic order in a metal."], "caution": "Some of these results are doubtful; see the notes after them.", "values": {"magnetic_order": "ferromagnetic", "kind_of_order_is_decided_in_this_method": true, "net_moment_μB_per_formula_unit": 7.0, "magnetisation_T": 1.58, "site_moments_μB": {"Eu": 6.76}, "spin_polarisation_at_fermi_level_percent": 100, "whole_band_gap_of_the_insulating_spin_eV": 2.76, "list_of_orders": [{"order": "parallel spins", "energy_meV_per_magnetic_atom": 0}, {"order": "spins opposed in 1/6 of the Eu–Eu pairs at 3.72 Å", "energy_meV_per_magnetic_atom": 15.0}, {"order": "spins opposed in 1/3 of the Eu–Eu pairs at 3.72 Å", "energy_meV_per_magnetic_atom": 26}, {"order": "spins opposed in 2/3 of the Eu–Eu pairs at 3.72 Å", "energy_meV_per_magnetic_atom": 43}, {"order": "spins opposed in all of the Eu–Eu pairs at 3.72 Å", "energy_meV_per_magnetic_atom": 46}]}, "structure": {"cell": {"a": 3.72}, "sites": [["Li", "1a", 0, 0, 0], ["Eu", "1b", 0.5, 0.5, 0.5], ["H", "3d", 0.5, 0, 0]], "relaxed_in": "r²SCAN", "starting_structure": "a measured one, of the deuterated compound, from the Crystallography Open Database"}, "ground_state": {"method": "r²SCAN", "program": "dft", "energy_above_hull_meV_per_atom": 0}, "notes_on_the_results": {"notes": ["By their coarse meshes of k-points, the list's energies can be several meV off.", "Its volume ends 5% smaller than in the measured structure from which it began, which is beyond the usual error.", "This is the lowest state found from five collinear starts. The list's distances and energies, per Eu, are from rougher runs with fewer k-points, on the structure relaxed from parallel spins. With the two compared states relaxed and with the full k-points, the best other state of short period lies 26 meV per Eu higher. An order that turns over less often, as with two layers up and two down, lies closer to parallel spins, at +15.3 meV per Eu with the full k-points, but isn't counted as the best other state.", "It is a half-metal, with its gap in the minority spin. r²SCAN puts europium's filled 4f states too high, which often closes a gap, and then makes its magnetic order and spin polarisation unreliable. In that functional the crystal's electrons nearly fill whole bands, so the real one may well be a semiconductor."]}}